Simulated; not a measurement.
{"formula": "AgAu6Sn", "space_group": "P-6m2", "property": "electric field gradients and quadrupole couplings", "method": {"name": "r²SCAN", "program": "dft", "known_error": "These runs use's own PAW data, which differ from the ground state's."}, "notes": ["The gradients are for atoms at rest. Vzz is the tensor's principal value of largest size. A coupling is the size of eQVzz/h, for the isotope's tabulated quadrupole moment Q (Stone, IAEA, INDC(NDS)-0833, 2021). A site's number counts its element's sites in the structure's order.", "Spin–orbit coupling is left out, which can move the gradients at and beside Au and Sn. In our tests it moved some heavy elements' by next to nothing, and Bi's in Bi₂Se₃ by over half."], "caution": "Some of these results are doubtful; see the notes after them.", "structure": {"cell": {"a": 5.838, "c": 4.916}, "sites": [["Ag", "1a", 0, 0, 0], ["Au", "3j", 0.5015, 0.4985, 0], ["Au", "3k", 0.8342, 0.1658, 0.5], ["Sn", "1d", "1/3", "2/3", 0.5]], "relaxed_in": "r²SCAN", "starting_structure": "a calculated one from the Alexandria database"}, "values": {"sites": {"Ag": {"Vzz_1e21_V_per_m2": null}, "Au1": {"Vzz_1e21_V_per_m2": -4.31, "asymmetry": 0.63, "Vzz_axis": "at right angles to c", "isotope": "197Au", "quadrupole_coupling_size_MHz": 57.0, "highest_NQR_line_MHz": 30.3}, "Au2": {"Vzz_1e21_V_per_m2": -7.99, "asymmetry": 0.58, "Vzz_axis": "at right angles to c", "isotope": "197Au", "quadrupole_coupling_size_MHz": 106, "highest_NQR_line_MHz": 55.7}, "Sn": {"Vzz_1e21_V_per_m2": 4.6, "asymmetry": 0.0}}}, "ground_state": {"method": "r²SCAN", "program": "dft", "energy_above_hull_meV_per_atom": 31, "magnetic_order": "none"}, "notes_on_the_results": {"notes": ["In 10²¹ V/m², Vzz comes out as −0.36 (asymmetry 0.00) at Ag. That isn't given as a value, since it changes much with the k-points.", "At Au2, a coarser mesh of k-points changes the gradient by 8%.", "By Löwdin's projections in the DFT code, Au1's d orbitals hold 9.76 electrons, and dxy + dx²−y² − (dxz + dyz)/2 − dz² is +0.01, with z along the axis of Vzz; Au2's d orbitals hold 9.75 electrons, and dxy + dx²−y² − (dxz + dyz)/2 − dz² is −0.02, with z along the axis of Vzz. These counts move charge from anions to cations, so they compare only between sites with like neighbours, and to about 0.03 electron. A positive imbalance makes Vzz more positive, but uneven p orbitals, which aren't counted, often outweigh it.", "The gradient at Au1 and Au2 is less sure than the known error says. Those of linear gold(I) were 11 to 38% too small, and those of square-planar gold(III) up to 1.9 mm/s off, most of all where the measured one is near zero.", "At Sn, a coarser mesh of k-points may change the gradient by up to a quarter, or by 0.04 × 10²¹ V/m² where it is small."]}, "run_times": {"this_property": ["r²SCAN single point with electric field gradients (8 atoms, 3,332 k-points): 2.0 min on 4 vCPUs (Intel Xeon).", "r²SCAN single point with electric field gradients on a coarser k-mesh as a check (8 atoms, 1,573 k-points): 63 s on 4 vCPUs (Intel Xeon).", "r²SCAN single point (8 atoms, 810 k-points): 31 s on 4 vCPUs (AMD EPYC).", "Together these used 14 vCPU-minutes."]}}